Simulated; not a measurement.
{"formula": "Sc3CS2", "space_group": "Immm", "property": "surface energy and work function", "of": {"face": "(0 1 0)", "termination": "Sc3CS2, with Sc3CS2 at 2.52 Å beneath it as cut"}, "method": {"name": "r²SCAN on a slab", "program": "dft", "known_error": "In our r²SCAN tests, work functions were 0.2 eV too low on average and up to 0.7 (37 faces of 16 crystals), and five elements' mean surface energies within 21% of measurement; compounds' are untested."}, "notes": ["The surface stress is rough: in our test on one face of a metal, it went from 0.8 to 1.9 N/m with the mesh and the thickness.", "The cut breaks 20.9 Sc–Sc (3.42 Å), 10.4 Sc–S (2.55 Å) and 5.2 Sc–C (2.52 Å) bonds per nm², for the two new faces together.", "The slab is bare and stoichiometric. A learned potential (PET-OMat) chose its cut and starting positions, from which r²SCAN relaxed it. A reconstruction may have been missed, and no other thickness was tried."], "structure": {"cell": {"a": 3.489, "b": 5.043, "c": 10.974}, "sites": [["Sc", "2a", 0, 0, 0], ["Sc", "4i", 0, 0, 0.3621], ["C", "2d", 0.5, 0, 0.5], ["S", "4j", 0.5, 0, 0.1725]], "relaxed_in": "r²SCAN", "starting_structure": "a calculated one from the Open Quantum Materials Database", "slab": {"atoms": 30, "thickness_A": 12.6, "surface_cell": {"a": 3.49, "b": 10.97, "gamma": 90.0}}}, "values": {"surface_energy_J_per_m2": 0.75, "work_function_eV": 2.87, "tensile_surface_stress_averaged_over_directions_N_per_m": 2.2, "outer_atoms_move_out_from_slab_middle_A": {"Sc": {"least": -0.28, "greatest": -0.09}, "C": -0.2, "S": 0.17}}, "ground_state": {"method": "r²SCAN", "program": "dft", "energy_above_hull_meV_per_atom": 36, "magnetic_order": "none"}, "notes_on_the_results": {"notes": ["The remaining notes are on the crystal's structure and ground state.", "The crystal lies 36 meV per atom above another structure of this formula, one built by analogy with a form of Sc₆C₂OS₃, in space group C2/m."]}, "run_times": {"this_property": ["The learned potential PET-OMat, first guess at the structure, which DFT may not use (6 atoms): 9 s on 4 vCPUs (AMD EPYC).", "The learned potential PET-OMat, screening and relaxations of candidate slabs, 3 runs (at most 112 atoms): from 22 s (1 face) to 2.0 min (14 faces) on 16 vCPUs, summing to 2.8 min.", "r²SCAN relaxation in a fixed cell, 4 runs (cell with vacuum): from 9 s (18 atoms, 88 k-points, 4 steps) to 60 s (36 atoms, 36 k-points, 5 steps) on 16 vCPUs (AMD EPYC), summing to 1.9 min.", "r²SCAN single point, 8 runs: from 10 s (18 atoms, 176 k-points, cell with vacuum) to 63 s (36 atoms, 72 k-points, cell with vacuum) on 16 vCPUs, summing to 3.6 min.", "Together these used 2.2 vCPU-hours.", "These runs were for 4 cuts of its faces together."]}}